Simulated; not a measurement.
{"formula": "Na2Mg2BiP", "space_group": "P4mm", "property": "band gap", "method": {"name": "HSE06, without phonons or spin–orbit coupling, but for the values that name the coupling", "program": "dft", "known_error": "In our tests on 56 compounds of Tl, Pb or Bi, HSE06 without spin–orbit coupling missed the measured gap by 0.5 eV on average, and was usually too wide."}, "notes": ["HSE06's band edges were sought on its k-mesh, at points where the ground state's bands lie at or near their edges, and where its own levels pointed to a narrower gap. So a place that symmetry doesn't fix is usually taken from those bands, and is only rough.", "The change that spin–orbit coupling makes to the gap is from HSE06 made self-consistent with it.", "The gap with the coupling is the one to compare with measurement.", "In our tests on 16 gaps under 4 eV, HSE06 with the coupling was 0.2 eV narrower than measured on average, and it can be 1 eV narrower in an ionic crystal.", "Coordinates of k are in the reciprocal axes of the conventional cell.", "The remaining notes are on the crystal's structure and ground state.", "The ground state's two gaps alone don't show whether spin–orbit coupling has inverted the bands."], "caution": "Some of these results are doubtful; see the notes after them.", "values": {"band_gap_eV": 0.92, "gap_type": "indirect", "valence_top_at": "near k = (0.3, 0, 0)", "conduction_bottom_at": "Γ", "least_direct_gap_eV": 0.98, "least_direct_gap_at": "Γ", "band_gap_with_spin_orbit_eV": 0.52, "gap_type_with_spin_orbit": "direct, or nearly so", "least_direct_gap_with_spin_orbit_eV": 0.52}, "structure": {"cell": {"a": 4.505, "c": 7.382}, "sites": [["Na", "1a", 0, 0, 0], ["Na", "1b", 0.5, 0.5, 0.2686], ["Mg", "2c", 0.5, 0, 0.6664], ["Bi", "1a", 0, 0, 0.4188], ["P", "1b", 0.5, 0.5, 0.8578]], "relaxed_in": "r²SCAN", "starting_structure": "a calculated one from the Open Quantum Materials Database"}, "ground_state": {"method": "r²SCAN", "program": "dft", "energy_above_hull_meV_per_atom": 46, "band_gap_eV": 0.89, "band_gap_with_spin_orbit_eV": 0.52, "magnetic_order": "none"}, "notes_on_the_results": {"notes": ["In so narrow a gap the coupling may have inverted the bands, which this calculation doesn't check."]}, "run_times": {"this_property": ["HSE06 single point with band energies (6 atoms, 108 k-points, bands at 4 k-points): 12 s on 16 vCPUs (Intel Xeon).", "HSE06+SOC single point with band energies (6 atoms, 108 k-points, bands at 2 k-points): 3.3 min on 16 vCPUs (Intel Xeon).", "Together these used 56 vCPU-minutes."]}}